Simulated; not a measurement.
{"material": "amorphous Hf₅₉La₃₂Sr₉ oxynitride with 30% N", "nominal_atomic_percent": {"Hf": 23.4, "La": 12.69, "N": 18.1, "O": 42.24, "Sr": 3.57}, "how_its_cells_were_made": "The learned potential PET-MAD-S 1.6 cooled 6 melts of about 100 atoms (starting temperature 4400 to 4500 K) at 96 to 99 K/ps, with its pressure corrected to DFT's, to 45% of their starting temperature, and then to 300 K in a few ps. VASP, in r²SCAN+rVV10 without spin, then relaxed each glass's atoms and volume at 0 K. Springs kept the hot anions from pairing. So fast a quench leaves more disorder than a real glass has, and the composition may really crystallise or unmix.", "cell": "Number 5 of 6. One cell's values scatter about the glass's.", "atoms_in_the_cell": {"Hf": 24, "La": 12, "N": 18, "O": 43, "Sr": 4}, "structure": {"method": "A learned potential's quench, last relaxed in r²SCAN+rVV10 by our DFT code.", "cubic_cell_side_angstrom": 11.597, "positions_angstrom": {"Hf": [[1.75, 2.24, 1.9], [10.04, 1.14, 4.87], [3.53, 0.2, 10.42], [8.04, 9.7, 6.95], [1.14, 8.21, 2.9], [0.9, 9.37, 8.97], [4.8, 8.77, 8.1], [1.41, 0.07, 4.61], [10.77, 11.51, 7.46], [2.78, 5.29, 3.81], [10.52, 7.77, 11.42], [4.74, 10.96, 5.62], [6.96, 1.61, 6.17], [3.9, 11.12, 2.08], [0.94, 5.22, 0.93], [10.76, 9.01, 5.41], [8.78, 7.62, 2.74], [6.32, 0.21, 8.89], [8.91, 3.29, 8.03], [9.42, 11.41, 10.34], [6.35, 6.45, 9.16], [8.93, 5.06, 11.23], [6.55, 1.96, 0.33], [5.82, 3.41, 9.26]], "La": [[7.63, 4.11, 3.27], [2.95, 5.52, 9.03], [2.28, 8.66, 6.01], [0.31, 2.49, 9.91], [7.31, 11.3, 2.85], [0.61, 10.64, 0.68], [3.32, 8.38, 11.59], [2.65, 2.16, 7.07], [4.68, 5.19, 0.91], [9.99, 2.11, 1.55], [5.27, 4.99, 6.14], [7.02, 8.74, 0.05]], "N": [[5.13, 5.15, 10.18], [0.23, 1.14, 6.04], [7.45, 9.06, 2.41], [8.82, 7.02, 0.84], [4.64, 8.95, 6.12], [9.56, 10.86, 5.62], [0.73, 9.81, 4.18], [2.79, 3.93, 2.25], [0.25, 9.78, 7.11], [8.59, 1.72, 3.52], [6.61, 11.21, 6.78], [5.14, 10.7, 3.67], [0.51, 8.17, 0.92], [0.5, 3.26, 0.65], [2.58, 9.56, 2.02], [7.03, 2.07, 8.11], [5.29, 1.56, 10.28], [2.76, 11.19, 5.95]], "O": [[8.19, 6.59, 9.97], [2.34, 1.22, 9.21], [6.88, 8.42, 8.05], [9.08, 10.54, 8.37], [10.84, 0.77, 11.5], [9.1, 4.19, 1.43], [6.1, 3.48, 1.65], [9.94, 1.5, 8.85], [4.79, 6.62, 7.77], [8.21, 6.17, 3.94], [0.16, 7.28, 5.98], [5.11, 7.41, 1.18], [9.83, 4.12, 9.64], [4.87, 1.5, 5.87], [2.12, 10.22, 10.5], [2.56, 0.85, 0.6], [7.39, 3.54, 10.8], [4.33, 3.7, 7.91], [4.58, 10.75, 8.88], [2.71, 7.35, 3.97], [1.55, 3.86, 8.54], [0.15, 1.37, 3.07], [5.29, 8.03, 10.08], [7.07, 4.76, 8.09], [2.8, 0.95, 3.26], [9.05, 8.14, 6.18], [6.57, 3.37, 5.19], [4.57, 10.47, 0.22], [2.49, 5.87, 11.45], [9.73, 4.57, 6.8], [5.53, 0.95, 1.75], [8.21, 0.86, 0.5], [2.7, 8.35, 8.49], [2.93, 4.25, 5.45], [9.8, 9.73, 11.36], [11.4, 11.02, 9.43], [10.58, 7.97, 3.54], [7.38, 10.89, 10.23], [0.86, 5.87, 2.88], [9.02, 2.0, 6.34], [10.96, 5.73, 11.36], [4.79, 5.45, 3.74], [11.33, 7.92, 9.53]], "Sr": [[9.92, 6.63, 7.99], [10.64, 5.62, 4.8], [5.18, 8.12, 3.54], [4.68, 2.48, 3.59]]}}, "density": {"method": "The volume that VASP's r²SCAN+rVV10 gave after the learned potential's quench.", "known_error": "It was 4% from the measured density (root mean square) in 45 oxide glasses and dense films.", "g_per_cm3": 7.71}, "thermal_conductivity": {"method": "Calculated by the harmonic theory of Allen and Feldman, in r²SCAN+rVV10 without spin, by our plane-wave PAW DFT code. That relaxed the cell's atoms again at its volume, to 0.003 eV/Å, and found its force constants by perturbation theory, at 500 eV and Γ. They were interpolated to 4×4×4 wavevectors, with the long-ranged forces of the Born charges. A mode's diffusivity sums its couplings to the others by the heat flux, and we gave that sum's delta function a Gaussian's standard deviation of 0.91 meV, which is four spacings of the lower half of the modes. The modes have Bose–Einstein statistics, and the structure is frozen at every temperature. Anharmonicity, the long free paths of sound waves, any electrons' heat and a film's interfaces are left out.", "known_error": "It usually reads low, and it failed its check on films. For about 55 bulk oxide glasses at room temperature, it gave a median 0.8 of the measured value, and 0.65 to 1.1 for eight in ten. About a quarter of those were measured as diffusivities, which we multiplied by our own heat capacities. For 19 oxide and nitride films the median was 0.8 too, but that range was 0.5 to 1.6, and it predicted the changes between one laboratory's films no better than assuming none. In–Zn and In–Ga–Zn oxides read 0.45 to 0.75, and no oxide of Hf or Zr could be checked. Other temperatures are nearly unchecked, and the cold values can be much lower still, as Si₃N₄'s was at 100 K.", "at_300_k_w_per_m_k": 0.709, "along_x_y_and_z_at_300_k_w_per_m_k": [0.706, 0.699, 0.72], "by_temperature_w_per_m_k": {"100 K": 0.387, "150 K": 0.51, "200 K": 0.6, "250 K": 0.664, "300 K": 0.709, "400 K": 0.764, "500 K": 0.794, "600 K": 0.812}}, "dielectric_response": {"method": "Perturbation theory in r²SCAN+rVV10 by our DFT code, on a shifted 2×2×2 mesh, with the ions' part from the harmonic modes at Γ. One soft mode can dominate that part in a cell.", "known_error": "These weren't themselves checked against measurements. In 356 oxide cells both constants were a median 2% above those of a method in VASP, whose static constant erred by about 25% against measured oxides. That one was 1.6 to 1.8 times too high for five of nine films with much La or Zr, and only 0.4 to 0.6 of the four highest measured constants, those of Nb₂O₅, SrTa₂O₆, LaLuO₃ and a bismuth borate.", "electronic_dielectric_constant": 4.8, "static_dielectric_constant": 21.5, "mean_born_charges_e": {"Hf": 4.51, "La": 4.06, "N": -3.1, "O": -2.6, "Sr": 2.6}}, "run_times": ["r²SCAN+rVV10 relaxation, perturbation theory with a field and Allen–Feldman sums in our DFT code (101 atoms): 954 s on 16 vCPUs (AMD EPYC)."]}